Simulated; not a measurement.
{"formula": "GeAsP", "space_group": "C2", "property": "piezoelectric response", "method": {"name": "r²SCAN+rVV10, from the Berry phases and stresses of strained cells, the Born charges and the vibrations at Γ, at 0 K, with the response to a field in r²SCAN", "program": "dft", "known_error": "In our tests of r²SCAN on three crystals like wurtzite, d₃₃ was 2 to 20% from the measured one, and a soft crystal's coefficients, or those whose electrons' and atoms' parts largely cancel, can be much further off."}, "notes": ["The coefficients are the independent ones of one domain, in Voigt's notation, with x along a and y in the plane of a and b. e is for a held strain, and d for a free crystal. Both change sign in the inverted crystal.", "The remaining notes are on the crystal's structure and ground state.", "The gap in r²SCAN+rVV10 is typically 20 to 30% too narrow, by our tests."], "values": {"largest_longitudinal_e_C_per_m2": 0.11, "largest_longitudinal_d_pC_per_N": 1.5, "largest_shear_d_pC_per_N": 3.1, "size_of_hydrostatic_d_pC_per_N": 0.1, "largest_longitudinal_g_mV_m_per_N": 19.0, "largest_thickness_coupling_k2_percent": 0.2, "largest_shear_thickness_coupling_k2_percent": 0.1, "largest_clamped_film_e31f_C_per_m2": 0.07, "largest_harvesting_figure_GPa": 0.06, "e_C_per_m2": {"e14": 0.01, "e16": 0.03, "e21": 0.03, "e22": -0.11, "e23": 0.01, "e25": -0.01, "e34": 0.01, "e36": -0.01}, "d_pC_per_N": {"d14": 1.0, "d16": 3.1, "d21": 1.3, "d22": -1.5, "d23": 0.1, "d25": -0.8, "d34": -0.2, "d36": -1.2}, "elastic_constants_GPa": {"C11": 28.7, "C12": 9.2, "C13": 14.1, "C22": 84.9, "C23": 21.3, "C33": 73.9, "C44": 43.6, "C55": 17.4, "C66": 14.4, "C15": -2.5, "C25": -4.5, "C35": -15.4, "C46": -11.9}}, "structure": {"cell": {"a": 12.807, "b": 5.036, "c": 5.041, "beta": 110.36}, "sites": [["Ge", "4c", 0.2499, 0, 0.246], ["As", "4c", 0.1217, 0.6594, 0.2969], ["P", "4c", 0.1329, 0.3314, 0.9783]], "relaxed_in": "r²SCAN+rVV10", "starting_structure": "a calculated one from the Alexandria database"}, "ground_state": {"method": "r²SCAN+rVV10", "program": "dft", "energy_above_hull_meV_per_atom": 60, "magnetic_order": "none"}, "notes_on_the_results": {"notes": ["The longitudinal e is largest in size along b, at −0.11 C/m². Of that, −0.08 comes from the electrons with the atoms held, and −0.03 from the atoms' shifts.", "A plate's most nearly longitudinal thickness vibration has a coupling k² of up to 0.2%, with the plate's normal along b. Along it, the static permittivity with the cell held is 10.2, and the stiffness against stretching is 85 GPa. A shear thickness vibration's k² is up to 0.1%, with the normal along (x, y, z) = (0.98, 0.00, 0.18). Its motion is along (x, y, z) = (0.00, 1.00, 0.00), with an e of 0.03 C/m² in size and a stiffness at zero field of 11.1 GPa. The static permittivity along that normal is 8.2.", "In a film that its substrate holds in the plane, the transverse coefficient e₃₁,f, which is the charge on its faces for a stretch in the plane, is up to 0.07 C/m² in size, with the film's normal along (x, y, z) = (0.93, 0.36, −0.08). With that normal, e₃₁,f is −0.07 C/m² for a stretch along (x, y, z) = (−0.36, 0.91, −0.20), against 0.00 for one across that. Of the −0.07, −0.09 comes from the electrons with the atoms held, and +0.02 from the atoms' shifts. The harvesting figure e₃₁,f²/ε is up to 0.06 GPa, with the normal along (x, y, z) = (0.94, 0.34, 0.00), where the film's relative permittivity is 8.4.", "In size, the largest longitudinal d is 1.5 pC/N, along b. The largest voltage coefficient g of a plate with electrodes on its faces, which is d over the free crystal's permittivity, both along its normal, is 19.0 mV m/N, along (x, y, z) = (0.87, 0.48, −0.06). The largest shear coefficient of any cut is 3.1 pC/N in size, with the field along a, and the shear in a plane that contains the field. The hydrostatic coefficient, which is the polarisation that an equal pressure on all sides gives, is 0.1 pC/N in size. For a field along the polar axis, in whichever sense gives the larger result, the least of the three principal strain coefficients is −1.4 pC/N."]}, "run_times": {"this_property": ["r²SCAN+rVV10 finite-difference Γ-point phonons with their ground state (6 atoms, 120 k-points): 76 s on 16 vCPUs (Intel Xeon).", "r²SCAN DFPT permittivity and Born charges with their ground state (6 atoms, 120 k-points, 540-point k-mesh for the density and further k-points of its own for the field's response): 57 s on 16 vCPUs (Intel Xeon).", "r²SCAN+rVV10 single point with Berry-phase polarisation, 5 runs (6 atoms, 7×7×7 k-mesh): 47 to 48 s each on 4 vCPUs (Intel Xeon), summing to 3.9 min.", "r²SCAN+rVV10 single point with Berry-phase polarisation, 4 runs (6 atoms, 7×7×7 k-mesh): 6 to 27 s each on 16 vCPUs, summing to 83 s.", "Together these used 73 vCPU-minutes."]}}